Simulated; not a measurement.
{"formula": "La4Ni3O8", "space_group": "I4/mmm", "property": "relaxed structure and formation energy", "method": {"name": "r²SCAN+U (U = 2.4 eV on Ni)", "program": "dft", "known_error": "On oxides and halides with a U in our tests, it missed measured formation enthalpies by 0.03 eV per atom and volumes by 1% on average. Its competing phases and elements may have used any of our builds. Put on one zero, their energies agreed within 0.13 meV per atom in nine of ten, but about one magnetic run in fifty ended in another state."}, "notes": ["A learned potential took the relaxation's first steps, and DFT finished it. No distortion of lower symmetry was looked for, except any that an order of spins or orbitals brings, so the crystal may be unstable against one.", "The hull is built from a list of measured and predicted phases of these elements, in the same method. Most of those were relaxed by a learned potential and then loosely by DFT, which in a few left the potential's cell as it was.", "The energies of the metals with a U, and of O₂, F₂ and Cl₂, each have a shift that is fitted to measured formation enthalpies.", "A label such as La1 counts that element's sites, in the structure's order.", "The formation energy is relative to double hcp La, Ni's fitted energy and O₂'s fitted energy.", "Our list of phases has no other structure of this formula, so none was compared.", "Its gap is called direct or indirect in the zone of the magnetic cell, which is twice as large as the crystal's primitive cell and folds its bands.", "In our tests on oxides, the gap in r²SCAN with a U missed measured ones by 0.5 eV on average, and was about as often too wide as too narrow.", "r²SCAN+U can choose the wrong magnetic order, or give one to a crystal that really has none."], "caution": "Some of these results are doubtful; see the notes after them.", "structure": {"cell": {"a": 4.026, "c": 25.648}, "sites": [["La", "4e", 0, 0, 0.2993], ["La", "4e", 0, 0, 0.4339], ["Ni", "2a", 0, 0, 0], ["Ni", "4e", 0, 0, 0.1196], ["O", "4c", 0, 0.5, 0], ["O", "4d", 0, 0.5, 0.25], ["O", "8g", 0, 0.5, 0.1252]], "relaxed_in": "r²SCAN+U (U = 2.4 eV on Ni)", "before_relaxation": {"source": "a measured one from the Crystallography Open Database", "space_group": "I4/mmm", "cell": {"a": 3.971, "c": 26.106}, "sites": [["La", "4e", 0, 0, 0.2998], ["La", "4e", 0, 0, 0.433], ["Ni", "2a", 0, 0, 0], ["Ni", "4e", 0, 0, 0.125], ["O", "4c", 0, 0.5, 0], ["O", "4d", 0, 0.5, 0.25], ["O", "8g", 0, 0.5, 0.1256]]}}, "values": {"formation_energy_eV_per_atom": -2.721, "energy_above_hull_meV_per_atom": 122, "band_gap_eV": 0.96, "gap_is_direct": false, "least_direct_gap_eV": 1.2, "density_g_per_cm3": 6.87, "volume_Å3_per_atom": 13.86, "magnetic_order": "antiferromagnetic", "kind_of_order_is_decided_in_this_method": true, "net_moment_μB_per_formula_unit": 0.0, "dimensions_of_bonding": 3, "is_polar": false, "nearest_neighbours_Å": {"Ni–O": 2.01, "La–O": 2.38}, "neighbours": {"La1": "8 O (4 at 2.38 and 4 at 2.79 Å) [LaO₈ cube]", "La2": "8 O (4 at 2.52 and 4 at 2.63 Å) and 4 Ni at 3.16 Å [LaO₈ cube]", "Ni1": "4 O at 2.01 Å [NiO₄ square]", "Ni2": "4 O at 2.02 Å, 1 Ni at 3.07 Å and 4 La at 3.16 Å [NiO₄ square]", "O1 and O3": "2 Ni at 2.01 to 2.02 Å (172 to 180° apart) and 4 La at 2.52 to 2.79 Å", "O2": "4 La at 2.38 Å"}, "shortest_distances_of_other_pairs_Å": {"La–La": 3.39}, "lowest_mixture_of_other_formulas": [{"formula": "La2O3", "space_group": "P-3m1", "share_of_atoms": 0.667, "formation_energy_eV_per_atom": -3.771, "structure_is_from": "the Materials Project"}, {"formula": "NiO", "space_group": "Fm-3m", "share_of_atoms": 0.267, "formation_energy_eV_per_atom": -1.234, "structure_is_from": "the Materials Project"}, {"formula": "Ni", "share_of_atoms": 0.067}], "energy_above_that_mixture_meV_per_atom": 122}, "measured": ["Measured at an unlisted temperature: a = 3.971 Å and c = 26.106 Å (Poltavets et al., Inorganic Chemistry, 2007; COD 4339333). The relaxed volume is 1.0% larger. In the measured cell, the relaxed fractional coordinates put every atom within 0.15 Å of its measured place.", "The measured magnetic order is antiferromagnetic, with commensurate spin and charge stripes, at 2.2 K, by muon spin rotation, on a polycrystal (Bernal et al., arXiv:1903.11706, 2019).", "The measured Néel temperature is 105 K, from the heat capacity (quoted by Bernal et al., arXiv:1903.11706, 2019).", "The measured direction of the moments is along c, at 1.8 K, by neutron diffraction, on a single crystal (Zhang et al., arXiv:1903.03246, 2019).", "The measured bulk modulus is 134 GPa, at room temperature, by x-ray diffraction under pressure, on a polycrystal (Cheng et al., Physical Review Letters, 2012).", "A real order can be non-collinear, or repeat over a longer distance than any of the few arrangements that are calculated.", "Measured: volume 13.72 Å³/atom (diffraction)."], "notes_on_the_results": {"notes": ["Through its 8 O, La1 shares a face with 1 La, edges with 8 La and 4 Ni, and corners with 4 La. Through its 8 O, La2 shares faces with 2 La, edges with 4 La and 8 Ni, and corners with 8 La. Through its 4 O, each Ni shares edges with 8 La, and corners with 4 Ni (Ni–O–Ni 172 to 180°).", "The lowest calculated mixture of competing phases rests on the fitted energy of Ni, with which that metal's compounds are usually off by 0.1 eV for each of its atoms, and seldom by over 0.3. Alloys and other metal-rich compounds of Ni are left out in r²SCAN+U, and one of them might lower the mixture.", "Occupations of the d shells' natural orbitals, out of 1 for each spin, with U = 2.4 eV on Ni: Ni1, majority 0.99 × 4, 0.97 and minority 0.99, 0.98 × 2, 0.37, 0.19; Ni2, majority 0.99 × 4, 0.96 and minority 0.99, 0.98 × 2, 0.52, 0.17.", "The electrons with a U may settle in several states, and this is the lowest that a search found in this cell."]}, "run_times": {"relaxation_and_ground_state": ["r²SCAN+U single point, 25 runs: from 9 s to 66 s (both of those: 15 atoms, 49 k-points, spin-polarised) on 4 vCPUs, summing to 10 min.", "r²SCAN+U single point, 19 runs (spin-polarised): from 12 s (30 atoms, 64 k-points, light settings) to 2.0 min (30 atoms, 72 k-points, light settings) on 16 vCPUs, summing to 12 min.", "r²SCAN+U search for the lowest filling of the orbitals, 5 runs (spin-polarised, light settings): from 29 s (30 atoms, 9 k-points) to 2.0 min (15 atoms, 25 k-points) on 4 vCPUs, summing to 4.7 min.", "r²SCAN+U relaxation (15 atoms, 200 k-points, spin-polarised, 7 steps): 5 s on one H100 GPU.", "r²SCAN+U relaxation, 6 runs (spin-polarised): from 18 s (15 atoms, 243 k-points, 2 steps) to 2.5 min (30 atoms, 100 k-points, 8 steps) on 16 vCPUs (AMD EPYC), summing to 6.2 min.", "r²SCAN+U relaxation (15 atoms, 243 k-points, spin-polarised, 5 steps): 35 s on 4 vCPUs (Intel Xeon 6975P-C).", "r²SCAN+U single point, 5 runs (spin-polarised): from 25 s to 4.8 min (both of those: 15 atoms, 49 k-points) on 4 vCPUs, summing to 14 min.", "r²SCAN+U single point, 3 runs (15 atoms, 49 k-points, spin-polarised): 12 to 40 s each on 4 vCPUs (AMD EPYC), summing to 91 s.", "r²SCAN+U relaxation, 2 runs (15 atoms, spin-polarised): 15 s (100 k-points, 7 steps) and 15 s (243 k-points, 4 steps) on 16 vCPUs (AMD EPYC).", "r²SCAN+U single point with band energies (30 atoms, 100 k-points, bands at 77 k-points, spin-polarised): 5 s on one H100 GPU.", "r²SCAN+U single point with band energies (30 atoms, 100 k-points, bands at 27 k-points, spin-polarised): 25 s on 16 vCPUs (AMD EPYC).", "Together these used 7.2 vCPU-hours and 9 s of an H100."]}}